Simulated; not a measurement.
{"formula": "PdAg3Au2", "space_group": "P6/mmm", "property": "electric field gradients and quadrupole couplings", "method": {"name": "r²SCAN", "program": "dft", "known_error": "These runs use's own PAW data, which differ from the ground state's."}, "notes": ["The gradients are for atoms at rest. Vzz is the tensor's principal value of largest size. A coupling is the size of eQVzz/h, for the isotope's tabulated quadrupole moment Q (Stone, IAEA, INDC(NDS)-0833, 2021). A site's number counts its element's sites in the structure's order.", "Spin–orbit coupling is left out, which can move the gradients at and beside Au. In our tests it moved some heavy elements' by next to nothing, and Bi's in Bi₂Se₃ by over half."], "caution": "Some of these results are doubtful; see the notes after them.", "structure": {"cell": {"a": 9.273, "c": 2.765}, "sites": [["Pd", "2c", "1/3", "2/3", 0], ["Ag", "6l", 0.1678, 0.3356, 0], ["Au", "1b", 0, 0, 0.5], ["Au", "3g", 0.5, 0, 0.5]], "relaxed_in": "r²SCAN", "starting_structure": "a calculated one from the Alexandria database"}, "values": {"sites": {"Pd": {"Vzz_1e21_V_per_m2": null}, "Ag": {"Vzz_1e21_V_per_m2": 3.55, "asymmetry": 0.99}, "Au1": {"Vzz_1e21_V_per_m2": -12.1, "asymmetry": 0.0, "Vzz_axis": "along c (towards a neighbouring Au)", "isotope": "197Au", "quadrupole_coupling_size_MHz": 160, "highest_NQR_line_MHz": 79.8}, "Au2": {"Vzz_1e21_V_per_m2": 10.6, "asymmetry": 0.84, "Vzz_axis": "at right angles to c", "isotope": "197Au", "quadrupole_coupling_size_MHz": 140, "highest_NQR_line_MHz": 78.1}}}, "ground_state": {"method": "r²SCAN", "program": "dft", "energy_above_hull_meV_per_atom": 93, "magnetic_order": "none"}, "notes_on_the_results": {"notes": ["In 10²¹ V/m², Vzz comes out as −0.63 (asymmetry 0.00) at Pd. That isn't given as a value, since it changes much with the k-points.", "At Au1, a coarser mesh of k-points changes the gradient by 23%.", "By Löwdin's projections in the DFT code, Au1's d orbitals hold 9.79 electrons, and dxy + dx²−y² − (dxz + dyz)/2 − dz² is +0.04, with z along the axis of Vzz; Au2's d orbitals hold 9.78 electrons, and dxy + dx²−y² − (dxz + dyz)/2 − dz² is −0.03, with z along the axis of Vzz. These counts move charge from anions to cations, so they compare only between sites with like neighbours, and to about 0.03 electron. A positive imbalance makes Vzz more positive, but uneven p orbitals, which aren't counted, often outweigh it.", "The gradient at Au1 and Au2 is less sure than the known error says. Those of linear gold(I) were 11 to 38% too small, and those of square-planar gold(III) up to 1.9 mm/s off, most of all where the measured one is near zero.", "At Ag, a coarser mesh of k-points may change the gradient by up to a quarter, or by 0.04 × 10²¹ V/m² where it is small.", "Where the asymmetry is near 1, Vzz's sign and axis say little."]}, "run_times": {"this_property": ["r²SCAN single point with electric field gradients (12 atoms, 1,127 k-points): 1.8 min on 4 vCPUs (Intel Xeon).", "r²SCAN single point with electric field gradients on a coarser k-mesh as a check (12 atoms, 486 k-points): 34 s on 4 vCPUs (Intel Xeon).", "r²SCAN single point (12 atoms, 486 k-points): 75 s on 4 vCPUs (Intel Xeon).", "Together these used 14 vCPU-minutes."]}}